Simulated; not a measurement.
{"formula": "Ba2CmRuO6", "space_group": "Fm-3m", "property": "band gap", "method": {"name": "HSE06, without phonons or spin–orbit coupling", "program": "dft", "known_error": "We have no test on such magnets, and in our tests on four magnetic dioxides of actinides HSE06 missed the measured gap by 0.3 eV on average."}, "notes": ["The least direct gap is taken within one spin.", "HSE06 with spin–orbit coupling isn't set up here for magnets.", "The remaining notes are on the crystal's structure and ground state.", "Nearly all the compounds of Cm from which the hull is built are copies of like elements' compounds, so a missing competing phase is likelier than usual.", "The magnetic orders were compared without spin–orbit coupling, which is strong on Ru, and can change which is lowest.", "r²SCAN can choose the wrong magnetic order, or give one to a crystal that really has none."], "caution": "Some of these results are doubtful; see the notes after them.", "values": {"band_gap_eV": 1.49, "gap_type": "indirect", "valence_top_at": "Γ", "conduction_bottom_at": "X", "least_direct_gap_eV": 1.65, "least_direct_gap_at": "X", "band_gap_with_spin_orbit_eV": null}, "structure": {"cell": {"a": 8.452}, "sites": [["Ba", "8c", 0.25, 0.25, 0.25], ["Cm", "4a", 0, 0, 0], ["Ru", "4b", 0.5, 0.5, 0.5], ["O", "24e", 0.2682, 0, 0]], "relaxed_in": "r²SCAN", "starting_structure": "a guess, made by putting other elements into another crystal's structure, with its cell estimated from like compounds, by learned potentials and a fit to DFT's volumes"}, "ground_state": {"method": "r²SCAN", "program": "dft", "energy_above_hull_meV_per_atom": 0, "band_gap_eV": 0.42, "band_gap_with_spin_orbit_eV": 0.0, "magnetic_order": "ferrimagnetic"}, "notes_on_the_results": {"notes": ["Both edges belong to the majority spin.", "HSE06 can hold up moments and open a false gap in a compound of a 4d or 5d metal that is really a metal, as many ruthenates and molybdates are."]}, "run_times": {"this_property": ["HSE06 single point (10 atoms, 4×4×4 k-mesh, spin-polarised): 30 s on 16 vCPUs (Intel Xeon)."]}}